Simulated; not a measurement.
{"formula": "Ti3CO3", "space_group": "P2_1/m", "property": "optical response and colour of a metal", "method": {"name": "r²SCAN", "program": "dft", "known_error": "In our tests on 21 metals, its reflectance near 633 nm missed the measured one by 4 percentage points in the median, but by 19 to 28 in copper, TiN and AuAl₂, and in an earlier test by 38 in VN."}, "notes": ["The spectrum is that of independent particles, without local fields or spin–orbit coupling. The free electrons' damping isn't calculated, but taken as 0.1 eV. The transitions between bands are smeared by 0.1 eV, and their lifetimes, which would smooth peaks and dips, are left out.", "A reflectance is a flat surface's at normal incidence, and the colour is that of its mirror reflection in daylight. They and ε are means over polarisations. The film is free-standing and has that mean ε, and the sunlight is AM1.5G. The sphere is far smaller than the wavelength, and a value for a range is a mean over photon energy. The dip is the lowest clear local minimum from 390 to 750 nm, and its place is only rough.", "Correlation, which makes the electrons of a narrow d band heavier, is left out, so the real plasma energies are probably lower.", "The lowest plasmon is taken as the first energy at which ε₁ rises through zero with an ε₂ under 2, or under 5 if that zero is sharp. The strongest peak of energy loss can lie far higher. Over 8 eV ε₁ often grazes zero, so the plasmon can be many eV wide, and another zero could have counted. Its energy hasn't been tested against measurement."], "values": {"unscreened_plasma_energy_of_free_electrons_eV": 2.04, "least_unscreened_plasma_energy_over_polarisations_eV": 1.23, "polarisation_of_plasmon_and_onset": "in the direction in which the crystal conducts best", "lowest_plasmon_eV": 12.45, "interband_onset_eV": null, "reflectance_percent": {"450 nm": 19, "550 nm": 23, "633 nm": 42, "650 nm": 45}, "permittivity_at_633_nm": {"ε1": -1.2, "ε2": 5.7}, "dip_in_reflectance": {"wavelength_nm": 460, "reflectance_percent": 19}, "interband_ε2": {"0.5 eV": 24, "0.75 eV": 25, "1 eV": 30, "1.25 eV": 15, "1.5 eV": 9.4, "2 eV": 5.2, "3 eV": 4.0, "5 eV": 7.4}, "plasmonic_quality_−ε1/ε2_at_633_nm": 0.2, "colour_CIELAB": {"L*": 59, "a*": 15, "b*": 12, "C*": 20}, "sunlight_absorbed_by_an_opaque_piece_percent": 54, "daylight_through_a_10_nm_film_percent": 64, "width_of_hyperbolic_range_eV": 0.48, "absorption_of_a_small_sphere_in_water_um2_per_um3": {"400 to 700 nm": 23, "700 to 1350 nm": 11}, "mean_interband_ε2_from_800_to_2500_nm": 21}, "structure": {"cell": {"a": 6.021, "b": 2.992, "c": 8.279, "beta": 92.73}, "sites": [["Ti", "2e", 0.1121, 0.25, 0.3712], ["Ti", "2e", 0.1536, 0.25, 0.8836], ["Ti", "2e", 0.6291, 0.25, 0.3616], ["C", "2e", 0.1333, 0.25, 0.632], ["O", "2e", 0.0859, 0.25, 0.1227], ["O", "2e", 0.6256, 0.25, 0.618], ["O", "2e", 0.6421, 0.25, 0.1231]], "relaxed_in": "r²SCAN", "starting_structure": "a calculated one from the Alexandria database"}, "ground_state": {"method": "r²SCAN", "program": "dft", "energy_above_hull_meV_per_atom": 27, "magnetic_order": "none"}, "notes_on_the_results": {"notes": ["The free electrons' plasma energy is 2.04 eV (3.0 along b, 1.5 at 12° from a and 1.2 at 15° from c). The plasmon is given for light polarised in the direction in which the crystal conducts best. That polarisation's ε₁ first rises through zero at 2.02 eV, but with an ε₂ of 3.5 that is too damped to count as a plasmon. With such a loss a zero counts only if its width is under a fifth of its energy, and this one's width is 1.05 eV. The lowest zero that is sharp, or has little loss, is the plasmon at 12.45 eV.", "Up to 8 eV, the mean ε₂ of the transitions between bands has local peaks of 32 at 0.9 eV and 7.7 at 5.7 eV. For light polarised in the direction in which the crystal conducts best, the ε₂ of the transitions between bands is already over 1 at 0.3 eV, the lowest energy that is looked at, so no onset is given. A clear window, in which it stays under 1 just above the plasmon, is looked for only where the plasmon lies under 5 eV.", "At 633 nm, by axis, ε is −4.0 + 3.7i at 39° from c, −0.40 + 3.5i along b and 0.92 + 9.9i at 36° from a. Depending on the polarisation, the reflectance runs from 29 to 58%, a contrast of 29 points.", "Between 0.5 and 5 eV, a small sphere of it in water absorbs with its most prominent peak at 2.02 eV, where its cross-section for each volume is 39 μm² per μm³ and ε is −2.9 + 3.1i for the polarisation that absorbs most. The sphere's plasmon needs ε₁ near −3.5 and a small ε₂.", "From 0.33 eV to 0.81 eV the crystal is hyperbolic: ε₁ is negative for one polarisation and positive for another, and in both larger in size than ε₂. The loss matters least at 0.52 eV, where ε is −82 + 44i along b and 36 + 18i at 28° from c. Its lower end is set by the positive ε₁, and just beyond it ε is 18 + 18i at 20° from c. Its upper end is set by the positive ε₁, and just beyond it ε is 46 + 47i at 15° from c."]}, "run_times": {"this_property": ["r²SCAN single point with independent-particle optics (14 atoms, 400 k-points, 80 empty bands): 24 min on 16 vCPUs (AMD EPYC)."]}}